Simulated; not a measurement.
{"formula": "RaIn2Po4", "space_group": "I422", "property": "electric field gradients and quadrupole couplings", "method": {"name": "r²SCAN+rVV10", "program": "dft", "known_error": "In our tests on 74 crystals, 83 quadrupole couplings of various elements lay typically 10% from the measured ones, and within 25% four times in five, though small ones can be far off."}, "notes": ["The gradients are for atoms at rest. Vzz is the tensor's principal value of largest size. A coupling is the size of eQVzz/h, for the isotope's tabulated quadrupole moment Q (Stone, IAEA, INDC(NDS)-0833, 2021).", "Spin–orbit coupling is left out, which can move the gradients at and beside In and Po. In our tests it moved some heavy elements' by next to nothing, and Bi's in Bi₂Se₃ by over half.", "We haven't compared a gradient at Ra and Po with measurement, so the known error doesn't cover it.", "The remaining notes are on the crystal's structure and ground state.", "Nearly all the compounds of Po and Ra from which the hull is built are copies of like elements' compounds, so a missing competing phase is likelier than usual.", "Without spin–orbit coupling, the gap in r²SCAN+rVV10 of a compound of Pb, Bi or Po can be far wider than the real one, as it is in PbTe and Bi₂Te₃.", "With spin–orbit coupling a gap in r²SCAN+rVV10 is usually too narrow, so it needn't be nearer the real one than the gap without."], "caution": "The crystal's structure or ground state is in some doubt; see the notes after the results.", "values": {"sites": {"Ra": {"Vzz_1e21_V_per_m2": 3.81, "asymmetry": 0.0}, "In": {"Vzz_1e21_V_per_m2": 0.73, "asymmetry": 0.46, "Vzz_axis": "at right angles to c", "isotope": "115In", "quadrupole_coupling_size_MHz": 13.7, "highest_NQR_line_MHz": 2.25}, "Po": {"Vzz_1e21_V_per_m2": -85.2, "asymmetry": 0.07}}}, "structure": {"cell": {"a": 8.917, "c": 7.254}, "sites": [["Ra", "2a", 0, 0, 0], ["In", "4c", 0, 0.5, 0], ["Po", "8j", 0.3193, 0.8193, 0.25]], "relaxed_in": "r²SCAN+rVV10", "starting_structure": "a guess, made by putting other elements into another crystal's structure, with its cell estimated from like compounds, by learned potentials and a fit to DFT's volumes"}, "ground_state": {"method": "r²SCAN+rVV10", "program": "dft", "energy_above_hull_meV_per_atom": 9, "magnetic_order": "none"}, "notes_on_the_results": {"notes": ["By Löwdin's projections, In's p orbital along the axis of Vzz holds 0.59 electrons, and the two across it 0.58 each on average. These counts move charge from anions to cations, so they compare only between sites with like neighbours, and to about 0.03 electron. In our tests an imbalance of under 0.2 electron followed the gradient poorly.", "The remaining notes are on the crystal's structure and ground state.", "The crystal lies 9 meV per atom above another structure of this formula, one built by analogy with a form of BaAl₂Te₄, in space group P4/nbm."]}, "run_times": {"this_property": ["r²SCAN+rVV10 single point with electric field gradients (7 atoms, 5×5×5 k-mesh): 47 s on 4 vCPUs (Intel Xeon).", "r²SCAN+rVV10 single point (7 atoms, 5×5×5 k-mesh): 58 s on 4 vCPUs (Intel Xeon).", "Together these used 7.0 vCPU-minutes."]}}